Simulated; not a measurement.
{"formula": "C12H26Cl4N2O2Pt", "space_group": "P-1", "property": "spin–orbit splittings at the band edges", "method": {"name": "r²SCAN with spin–orbit coupling", "program": "dft", "known_error": "In our tests on 11 semiconductors with no atom heavier than tellurium, r²SCAN's split-off energies were typically 5% under the measured ones (in Carrier and Wei, arXiv:cond-mat/0403409), while its gaps are usually too narrow, and its spin splittings have had only one test against measurement (Sakano et al., arXiv:1205.3005)."}, "notes": ["The bands, and so the gap, were made self-consistent with spin–orbit coupling, with no atom moved.", "The crystal has an inversion, which with time reversal keeps every level twofold, so no band's spins are split.", "Coordinates of k are in the reciprocal axes of the conventional cell.", "The remaining notes are on the crystal's structure and ground state.", "In a crystal of molecules, the gap in r²SCAN+rVV10 was typically 35 to 45% narrower than by G₀W₀ in our tests."], "caution": "The crystal's structure or ground state is in some doubt; see the notes after the results.", "values": {"r²SCAN_gap_without_the_coupling_eV": 2.49, "r²SCAN_gap_with_the_coupling_eV": 2.43, "valence_top_at": "near k = (−0.5, 0.08, 0.42)", "conduction_bottom_at": "near k = (0.17, 0, 0.33)", "valence_spin_splitting_meV": 0, "valence_spin_splitting_coefficient_α_eV_Å": 0, "conduction_spin_splitting_meV": 0, "conduction_spin_splitting_coefficient_α_eV_Å": 0}, "structure": {"cell": {"a": 6.228, "b": 8.05, "c": 10.455, "alpha": 91.18, "beta": 106.13, "gamma": 107.02}, "sites": [["N", "2i", 0.1661, 0.1004, 0.8652], ["H", "2i", 0.0508, 0.3382, 0.4538], ["H", "2i", 0.1525, 0.1675, 0.2872], ["H", "2i", 0.1318, 0.0594, 0.4303], ["H", "2i", 0.2132, 0.8337, 0.5657], ["H", "2i", 0.171, 0.7168, 0.7026], ["H", "2i", 0.196, 0.5555, 0.2902], ["H", "2i", 0.2537, 0.4334, 0.8014], ["H", "2i", 0.3014, 0.209, 0.9102], ["H", "2i", 0.3109, 0.4829, 0.6476], ["H", "2i", 0.2838, 0.7843, 0.3358], ["H", "2i", 0.4287, 0.6523, 0.439], ["H", "2i", 0.4331, 0.7242, 0.1548], ["H", "2i", 0.5315, 0.5725, 0.8008], ["Pt", "1a", 0, 0, 0], ["C", "2i", 0.0319, 0.1039, 0.3418], ["C", "2i", 0.0834, 0.7697, 0.6154], ["C", "2i", 0.1466, 0.0544, 0.7426], ["C", "2i", 0.3877, 0.4562, 0.7493], ["C", "2i", 0.3462, 0.6711, 0.3357], ["C", "2i", 0.4823, 0.304, 0.7451], ["O", "2i", 0.2879, 0.1459, 0.678], ["Cl", "2i", 0.011, 0.7168, 0.9563], ["Cl", "2i", 0.3765, 0.0677, 0.1492]], "relaxed_in": "r²SCAN+rVV10", "starting_structure": "a measured one from the Crystallography Open Database"}, "ground_state": {"method": "r²SCAN+rVV10", "program": "dft", "energy_above_hull_meV_per_atom": 141, "magnetic_order": "none"}, "notes_on_the_results": {"notes": ["Without the coupling, neither edge is a threefold level that lies clear of the other bands, so no split-off energy is given.", "The remaining notes are on the crystal's structure and ground state.", "The crystal's relaxation moved far from the starting structure.", "Its volume ends 6% smaller than in the measured structure from which it began. The calculation leaves out thermal and zero-point expansion."]}, "run_times": {"this_property": ["r²SCAN single point, 2 runs (47 atoms): 12 s (24 k-points) and 23 s (90 k-points) on 16 vCPUs (Intel Xeon).", "r²SCAN single point with band energies, 3 runs (47 atoms, 24 k-points): from 15 s (bands at 59 k-points) to 30 s (bands at 117 k-points) on 16 vCPUs (Intel Xeon), summing to 61 s.", "r²SCAN+SOC single point with band energies (47 atoms, 24 k-points, with a search for the band edges over many further k-points): 33 s on 16 vCPUs (Intel Xeon).", "Together these used 34 vCPU-minutes."]}}